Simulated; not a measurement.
{"formula": "HgZn2Te3", "space_group": "Cc", "property": "point defect", "of": {"defect": "Te on Zn's site", "site": ["Zn", "4a", 0.0018, 0.417, 0.0013]}, "method": {"name": "r²SCAN+rVV10 supercell at one k-point, searched from several starting structures in PBEsol, corrected for its size, and set against HSE06's band edges", "program": "VASP 6.6.1, with our DFT code for the band edges and the permittivity, and pydefect 0.10.1 for the correction"}, "notes": ["Charges from +4 to −2 were calculated, in a supercell of 48 atoms whose images lie 11.6 Å apart. There, at one mean-value k-point, away from Γ, VASP relaxed 29 defect structures with PBEsol, and then, with r²SCAN+rVV10, the best at each charge that the defect held. A relaxation stops, often at its first step in the second functional, once it is predicted to gain under 4 meV more in the first or 8 meV in the second, and that gain is counted. One that runs out of steps may have up to 50 meV left. The size correction (after Kumagai and Oba) uses a static permittivity of 13.3 to 13.6 by axis. Of two sites it is on the one that is lowest at a charge of +4, by 0.01 eV in PBEsol. Its other charges were started only there, and on another site its levels may differ.", "The remaining notes are on the crystal's structure and ground state.", "Without spin–orbit coupling, a narrow gap in r²SCAN+rVV10 of a compound of Sb, Te, Hg or Tl can be too wide as well as too narrow.", "With spin–orbit coupling a gap in r²SCAN+rVV10 is usually too narrow, so it needn't be nearer the real one than the gap without."], "caution": "Some of these results are doubtful; see the notes after them.", "values": {"host_band_gap_eV": 1.44, "stable_charges": [2, 1, 0, -2], "transition_levels": [{"charges": "+2/+1", "above_valence_band_eV": 0.14, "below_conduction_band_eV": 1.3}, {"charges": "+1/0", "above_valence_band_eV": 0.48, "below_conduction_band_eV": 0.95}, {"charges": "0/-2", "above_valence_band_eV": 1.07, "below_conduction_band_eV": 0.37}], "formation_energy_with_fermi_level_at_valence_band_top_eV": {"+2": 1.23, "+1": 1.37, "0": 1.86, "-1": 3.08, "-2": 3.99}, "formation_energy_with_fermi_level_in_mid_gap_eV": 1.86, "growth_for_these_energies": {"favours_the_defect": "most", "chemical_potentials_from_elements_at_0_K_eV": {"Te": 0.0, "Zn": -1.07}, "in_equilibrium_with": ["elemental Te", "solid ZnTe from the Materials Project"]}, "opposite_growth": {"chemical_potentials_from_elements_at_0_K_eV": {"Te": -0.32, "Zn": -0.75}, "in_equilibrium_with": ["elemental Hg", "solid HgTe from the Materials Project", "solid ZnTe from the Materials Project"], "adds_to_formation_energy_eV": 0.64}, "unpaired_electrons": {"+2": 0, "+1": 1, "0": 0, "-2": 0}, "capture_of_a_carrier": {"charge_before": -2, "captures": "hole", "zero_phonon_line_eV": 0.91, "relaxation_energy_eV": 0.27, "mean_phonon_energy_meV": 9, "huang_rhys_factor": null, "classical_barrier_to_nonradiative_capture_eV": 0.37, "emission_peak_if_radiative_eV": 0.64, "emission_width_at_300_K_eV": 0.28}}, "structure": {"cell": {"a": 7.609, "b": 13.22, "c": 7.603, "beta": 109.23}, "sites": [["Hg", "4a", 0, 0.0868, 0], ["Zn", "4a", 0.0021, 0.2538, 0.5027], ["Zn", "4a", 0.0018, 0.417, 0.0013], ["Te", "4a", 0.1088, 0.418, 0.3689], ["Te", "4a", 0.1344, 0.2604, 0.871], ["Te", "4a", 0.1372, 0.0925, 0.3911]], "relaxed_in": "r²SCAN+rVV10", "starting_structure": "a calculated one from the Alexandria database"}, "ground_state": {"method": "r²SCAN+rVV10", "program": "our DFT code", "energy_above_hull_meV_per_atom": 4, "magnetic_order": "none"}, "notes_on_the_results": {"notes": ["Aligned by the mean electrostatic potential, HSE06's valence-band top lies 0.23 eV below r²SCAN+rVV10's, and its conduction-band bottom 0.24 eV above r²SCAN+rVV10's, whose gap is 0.97 eV with the supercell's settings. These values leave out spin–orbit coupling, which narrows the ground state's gap by 0.26 eV. Unless it is said below, a deep level stays put while those edges move, so its depth changes by that edge's shift.", "The level (0/−2) takes more than one electron at once (negative U), and there the charge −1 lies 0.16 eV higher.", "At a charge of +2, it has 4 Te at 2.90 to 2.99 Å, where Zn had 4 Te at 2.64 Å. At a charge of +1, with one unpaired electron and 74% of the atoms' spin on two Te, it has 4 Te at 2.88 to 3.37 Å, where Zn had 4 Te at 2.64 Å, and lies 0.9 Å off the site. At a charge of 0, it has 3 Te at 2.86 to 2.95 Å, where Zn had 4 Te at 2.64 Å (of which 1 Te is now 3.59 Å away), and lies 1.0 Å off the site. At a charge of −2, it has 2 Zn at 2.63 Å and 1 Te at 2.79 Å, where Zn had 4 Te at 2.64 Å (of which 3 Te are now 3.32 to 3.92 Å away), and lies 2.1 Å off the site, and one Te atom has moved 1.8 Å away from the defect's site, and two Te have formed a bond of 3.09 Å.", "These energies put the crystal 4 meV per atom above its competing phases of other formulas, which is within the functional's error, so it is taken as level with them, which narrows the chemical potentials' range or fixes them.", "At a charge of −2 the defect can capture a hole from the valence-band top, which frees 0.91 eV. The atoms then move, by 31.2 amu^½ Å in mass-weighted distance, and give 0.27 eV to phonons, so the emission peaks at 0.64 eV. Of that relaxation, 0.04 eV is the correction for the cell's size, mostly for the ions' polarisation beyond it. The motion and its forces are only those within the cell. By the forces that set off that motion, the phonons' mean energy is 9 meV, and so the Huang–Rhys factor is 29. That makes the band 0.12 eV wide at half its height in the cold, and 0.28 eV at 300 K. The two states' parabolas cross 0.37 eV up, which is the classical barrier to capture without light. Any error in HSE06's gap passes into these energies. This capture is at the level (−1/−2), 0.91 eV above the valence-band top and 0.53 eV below the conduction-band bottom. That isn't among the levels above, since the state at a charge of −1 misses being stable by 0.16 eV where it comes nearest. In that state, with one unpaired electron and 58% of the atoms' spin on one Te, it has 3 Te at 2.82 to 3.36 Å, where Zn had 4 Te at 2.64 Å (of which 1 Te is now 3.60 Å away), and lies 1.3 Å off the site, and one Te atom has moved 1.0 Å away from the defect's site. Stiff modes rule the phonons' mean energy, and far softer ones the atoms' motion, so that Huang–Rhys factor can't be trusted. In our tests in GaN, this method's emission peaks were 0.15 to 0.9 eV too low.", "That near the valence-band top, and at so high a charge, (+2/+1) may not lie in the gap at all, given the error of the correction for the cell's size.", "The level (+2/+1) lies inside r²SCAN's own valence band, and would leave the gap if it moved with that edge to HSE06's. At a charge of −2 it has moved so far that it is really an interstitial beside a vacancy. Only the nearest neighbours are listed, so longer bonds may be left out."], "on_the_method": {"known_error": "This sort of defect wasn't checked systematically, but donors' levels deeper than 0.1 eV were 0.4 eV from measured ones on average, and anion vacancies' 0.6 eV; formation energies were 0.5 eV off for Schottky and Frenkel pairs, nearly all in halides, and a like calculation of neutral oxygen vacancies was 0.8 eV off."}}, "run_times": {"this_property": ["Our DFT code, r²SCAN single point, 2 runs (12 atoms): 9 s (3×3×3 k-mesh) and 48 s (5×5×5 k-mesh) on 4 vCPUs.", "Our DFT code, r²SCAN single point with band energies (12 atoms, 4×4×4 k-mesh, bands at 94 k-points): 43 s on 4 vCPUs (Intel Xeon 6975P-C).", "Our DFT code, r²SCAN single point with band energies (12 atoms, 4×4×4 k-mesh, bands at 5 k-points): 3 s on one H100 GPU.", "Our DFT code, HSE06 single point (12 atoms, 36 k-points): 3.5 min on 16 vCPUs (Intel Xeon).", "Our DFT code, r²SCAN single point with band energies (12 atoms, 4×4×4 k-mesh, bands at 4 k-points): 14 s on 4 vCPUs (AMD EPYC 9R45).", "Our DFT code, r²SCAN DFPT Γ-point phonons, permittivity and Born charges with their ground state (12 atoms, 4×4×4 k-mesh, further k-points of its own for the field's response): 18 min on 4 vCPUs (Intel Xeon 6975P-C).", "pydefect, finite-size charge corrections, 29 runs: 1 to 3 s each on 4 vCPUs (AMD EPYC), summing to 64 s.", "Its runs, timed or not, include those on the perfect crystal, and any on an element, but not those behind its hull of competing phases."]}}